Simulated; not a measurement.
{"formula": "Ca4GeI4", "space_group": "C2/m", "property": "spin–orbit splittings at the band edges", "method": {"name": "r²SCAN with spin–orbit coupling", "program": "dft", "known_error": "In our tests on 11 semiconductors with no atom heavier than tellurium, r²SCAN's split-off energies were typically 5% under the measured ones (in Carrier and Wei, arXiv:cond-mat/0403409), while its gaps are usually too narrow, and its spin splittings have had only one test against measurement (Sakano et al., arXiv:1205.3005)."}, "notes": ["The bands, and so the gap, were made self-consistent with spin–orbit coupling, with no atom moved.", "The crystal has an inversion, which with time reversal keeps every level twofold, so no band's spins are split.", "Coordinates of k are in the reciprocal axes of the conventional cell."], "caution": "The crystal's structure or ground state is in some doubt; see the notes after the results.", "values": {"r²SCAN_gap_without_the_coupling_eV": 0.81, "r²SCAN_gap_with_the_coupling_eV": 0.81, "valence_top_at": "Γ", "conduction_bottom_at": "zone-boundary point k = (1, 0, 0)", "valence_spin_splitting_meV": 0, "valence_spin_splitting_coefficient_α_eV_Å": 0, "conduction_spin_splitting_meV": 0, "conduction_spin_splitting_coefficient_α_eV_Å": 0}, "structure": {"cell": {"a": 14.936, "b": 4.446, "c": 10.883, "beta": 120.13}, "sites": [["Ca", "4i", 0.18, 0, 0.2744], ["Ca", "4i", 0.4183, 0, 0.0866], ["Ge", "2a", 0, 0, 0], ["I", "4i", 0.1916, 0, 0.7949], ["I", "4i", 0.3919, 0, 0.5833]], "relaxed_in": "r²SCAN+rVV10", "starting_structure": "a guess, made by putting other elements into another crystal's structure, and relaxing or resizing it with learned potentials"}, "ground_state": {"method": "r²SCAN+rVV10", "program": "dft", "energy_above_hull_meV_per_atom": 0, "magnetic_order": "none"}, "notes_on_the_results": {"notes": ["Without the coupling, neither edge is a threefold level that lies clear of the other bands, so no split-off energy is given.", "The remaining notes are on the crystal's structure and ground state.", "At its size, the gap in r²SCAN+rVV10 is typically 20 to 40% too narrow, by our tests, and can be under half the real one."]}, "run_times": {"this_property": ["r²SCAN single point, 2 runs (9 atoms): 12 s (30 k-points) and 33 s (144 k-points) on 4 vCPUs (Intel Xeon).", "r²SCAN single point with band energies (9 atoms, 81 k-points, bands at 132 k-points): 20 s on 16 vCPUs (Intel Xeon).", "r²SCAN single point with band energies (9 atoms, 81 k-points, bands at 18 k-points): 27 s on 4 vCPUs (Intel Xeon).", "r²SCAN+SOC single point with band energies (9 atoms, 48 k-points, with a search for the band edges over many further k-points): 10 s on 16 vCPUs (AMD EPYC).", "Together these used 13 vCPU-minutes."]}}